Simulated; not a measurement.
{"formula": "Cs3AcPu2Se6", "space_group": "C2/m", "property": "orbital make-up of the electronic states", "method": {"name": "r²SCAN+rVV10, with Löwdin's projections of the states", "program": "our DFT code", "known_error": "In our tests on 61 crystals, our DFT code and VASP agreed within 0.05 eV on a centre and 1 point on a share nine times in ten, but another choice of orbitals often changes a share by 10 to 60% of itself, and typically moves a centre by 0.1 eV, or by 0.3 for an early metal's d and 0.7 for a metal's p."}, "notes": ["Our DFT code projects the states on free atoms' orbitals, made orthogonal by Löwdin's method, and our own script averages over energy, so counts and shares are approximate.", "A shell's centre is the mean energy of the middle 80% of its filled states, over all its element's atoms, and its marks are the means around their 10% and 90% points. Its count includes its share of the bonds, so a formally empty shell has one too.", "Energies are from the valence-band top, and states are counted down to −12 eV, or −17 for Cs 5p, Ac 6d, Pu 6d and Se 4p. A shell may have gaps between its marks, so its centre is a mean and needn't be a level. Weight in a distant band can pull a mark far out, and the centre too.", "In reality the 5f states of Pu are much changed by spin–orbit coupling and by correlation, which are left out, so their figures are only a rough guide.", "The shares of the highest filled and the lowest empty state are means over any states that are degenerate with them. Those within 0.3 eV can differ, since a flatter band nearby can outweigh that state.", "The rest of the states lies in shells that aren't named, such as most elements' outer s, or in no orbital, as between the atoms. Most metals' empty p shells aren't projected on, so their neighbours' counts and shares take in part of that weight.", "The empty d shell of Cs isn't projected on, so the other atoms' shares take in part of that weight.", "The d shells of Ac and Pu are wide enough to take in part of the neighbours' states, so their weight in the filled states can be too high.", "The f shell of Ac is empty in the free atom, so its count is mixed in from other states, and its weight in the filled states depends much on the projection.", "These states are calculated without spin–orbit coupling, which would split Cs 5p and Se 4p.", "The remaining notes are on the crystal's structure and ground state.", "A partly filled 5f shell has several states in r²SCAN, and a calculation can end in one that is up to 0.1 eV per atom above the lowest, with another gap and another ranking of the magnetic orders.", "r²SCAN puts the filled 5f levels of plutonium too high and the empty ones too low, so the real gap may be much wider than r²SCAN's.", "With spin–orbit coupling a gap in r²SCAN+rVV10 is usually too narrow, so it needn't be nearer the real one than the gap without.", "r²SCAN+rVV10 can choose the wrong magnetic order, or give one to a crystal that really has none."], "caution": "The crystal's structure or ground state is in some doubt; see the notes after the results.", "values": {"filled_shells": {"Cs 5p": {"electrons_per_atom": 6.0, "centre_eV": -8.95, "lower_mark_eV": -9.3, "upper_mark_eV": -8.8}, "Ac 6d": {"electrons_per_atom": 1.8, "centre_eV": null, "lower_mark_eV": null, "upper_mark_eV": -1.7}, "Ac 5f": {"electrons_per_atom": 0.4, "centre_eV": -2.3, "lower_mark_eV": -8.5, "upper_mark_eV": -1.1}, "Pu 6d": {"electrons_per_atom": 2.0, "centre_eV": null, "lower_mark_eV": null, "upper_mark_eV": -1.9}, "Pu 5f": {"electrons_per_atom": 5.3, "centre_eV": -0.6, "lower_mark_eV": -1.8, "upper_mark_eV": 0.0}, "Se 4p": {"electrons_per_atom": 4.8, "centre_eV": -2.15, "lower_mark_eV": -3.2, "upper_mark_eV": -1.4}}, "shares_within_0.3_eV_of_the_valence_band_top_percent": {"Pu 5f": 91, "Se 4p": 7, "Ac 6d": 1, "Pu 6d": 1, "the rest": 1}, "shares_within_0.3_eV_of_the_conduction_band_bottom_percent": {"Pu 5f": 88, "Se 4p": 7, "Ac 6d": 1, "Pu 6d": 1, "the rest": 2}, "shares_of_the_highest_filled_state_percent": {"Pu 5f": 98, "Se 4p": 2}, "shares_of_the_lowest_empty_state_percent": {"Pu 5f": 94, "Se 4p": 3, "Pu 6d": 1, "Ac 6d": 1, "the rest": 2}}, "structure": {"cell": {"a": 7.664, "b": 13.275, "c": 8.693, "beta": 107.15}, "sites": [["Cs", "2a", 0, 0, 0], ["Cs", "4g", 0, 0.3365, 0], ["Ac", "2d", 0, 0.5, 0.5], ["Pu", "4h", 0, 0.167, 0.5], ["Se", "4i", 0.216, 0, 0.6906], ["Se", "8j", 0.2379, 0.3262, 0.6921]], "relaxed_in": "r²SCAN+rVV10", "starting_structure": "a calculated one from the Alexandria database"}, "ground_state": {"method": "r²SCAN+rVV10", "program": "our DFT code", "energy_above_hull_meV_per_atom": 9, "magnetic_order": "antiferromagnetic"}, "notes_on_the_results": {"notes": ["Part of Ac 6d lies far down, among the s bands, which pull its lower mark down to −12.3 eV, and can pull its centre too, which comes out at −3.65 eV, so neither is given as a value.", "Part of Pu 6d lies far down, among the s bands, which pull its lower mark down to −12.3 eV, and can pull its centre too, which comes out at −4.10 eV, so neither is given as a value.", "The highest energy at which Cs 5p holds most of the states is −8.72 eV, and the next band begins 5.00 eV above that.", "The remaining notes are on the crystal's structure and ground state.", "The ground state's moments on plutonium are the spins alone, without the orbital moments that spin–orbit coupling brings. The real moments on plutonium, and their order, may be quite different, or they may vanish.", "In its magnetic order, a distortion shifts atoms by up to 0.02 Å, which is averaged out in the structure that is given.", "The ground state's band edges weren't searched for again with spin–orbit coupling, so its gap with that may be too wide."]}, "run_times": {"this_property": ["Our DFT code, r²SCAN+rVV10 single point with density of states (48 atoms, 3×3×3 k-mesh, 150-point k-mesh for the density of states, spin-polarised): 60 min on 16 vCPUs (Intel Xeon)."]}}